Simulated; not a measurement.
{"formula": "Li4Be3(PO4)3Br", "space_group": "P-43n", "property": "infrared spectrum", "method": {"name": "r²SCAN, from the harmonic vibrations at Γ and the Born charges", "program": "dft", "known_error": "In our tests of r²SCAN on 200 measured infrared and Raman lines of 41 crystals, half of the frequencies were within 1.6% and nine in ten within 7%, soft ones worst, but no intensity was compared with a measurement."}, "notes": ["By symmetry, the optical modes are 4A1 + 10E, seen in Raman spectra alone; 18T2, seen in both Raman and infrared spectra; and 6A2 + 17T1, seen in neither.", "Only a few kinds of bond are examined in naming a mode's motion, so it may also stretch others.", "The lines are at their harmonic, transverse frequencies. Stability away from Γ wasn't calculated. Intensities are areas, averaged over directions and for a mole of the formula as it's written. A relative one has the largest as 100, and is null where symmetry forbids the line. Only the main shares of the kinetic energy are given.", "The remaining notes are on the crystal's structure and ground state.", "The gap in r²SCAN is typically 20 to 30% too narrow, by our tests."], "values": {"infrared_active_lines": 18, "strongest_line_cm-1": 1034, "its_intensity_km_per_mol": 5071, "total_intensity_km_per_mol": 15731, "highest_polar_longitudinal_frequency_cm-1": 1153, "lines": [{"frequency_cm-1": 76, "symmetry": "T1", "relative_intensity": null, "raman_active": false, "kinetic_energy": "Br 95%"}, {"frequency_cm-1": 93, "symmetry": "T2", "relative_intensity": 0, "raman_active": true, "kinetic_energy": "Br 78%"}, {"frequency_cm-1": 151, "symmetry": "T2", "relative_intensity": 0, "raman_active": true, "kinetic_energy": "O 68%, P 25%"}, {"frequency_cm-1": 161, "symmetry": "T1", "relative_intensity": null, "raman_active": false, "kinetic_energy": "O 70%, P 23%"}, {"frequency_cm-1": 174, "symmetry": "T2", "relative_intensity": 1, "raman_active": true, "kinetic_energy": "O 88%"}, {"frequency_cm-1": 178, "symmetry": "T1", "relative_intensity": null, "raman_active": false, "kinetic_energy": "O 80%"}, {"frequency_cm-1": 219, "symmetry": "E", "relative_intensity": null, "raman_active": true, "kinetic_energy": "O 72%, P 18%"}, {"frequency_cm-1": 233, "symmetry": "T1", "relative_intensity": null, "raman_active": false, "kinetic_energy": "O 56%, P 27%"}, {"frequency_cm-1": 242, "symmetry": "T2", "relative_intensity": 0, "raman_active": true, "kinetic_energy": "O 50%, P 29%, Li 16%"}, {"frequency_cm-1": 255, "symmetry": "A2", "relative_intensity": null, "raman_active": false, "kinetic_energy": "O 47%, P 42%"}, {"frequency_cm-1": 257, "symmetry": "T1", "relative_intensity": null, "raman_active": false, "kinetic_energy": "O 75%, Li 18%"}, {"frequency_cm-1": 285, "symmetry": "A1", "relative_intensity": null, "raman_active": true, "kinetic_energy": "O 73%, Li 27%"}, {"frequency_cm-1": 305, "symmetry": "T1", "relative_intensity": null, "raman_active": false, "kinetic_energy": "O 58%, Li 37%"}, {"frequency_cm-1": 311, "symmetry": "T2", "relative_intensity": 11, "raman_active": true, "kinetic_energy": "O 54%, Li 42%"}, {"frequency_cm-1": 311, "symmetry": "E", "relative_intensity": null, "raman_active": true, "kinetic_energy": "O 79%, P 15%"}, {"frequency_cm-1": 319, "symmetry": "T2", "relative_intensity": 0, "raman_active": true, "kinetic_energy": "Li 67%, O 27%"}, {"frequency_cm-1": 343, "symmetry": "T1", "relative_intensity": null, "raman_active": false, "kinetic_energy": "O 64%, Li 30%"}, {"frequency_cm-1": 356, "symmetry": "T1", "relative_intensity": null, "raman_active": false, "kinetic_energy": "Li 58%, O 32%"}, {"frequency_cm-1": 367, "symmetry": "E", "relative_intensity": null, "raman_active": true, "kinetic_energy": "Li 91%"}, {"frequency_cm-1": 377, "symmetry": "A2", "relative_intensity": null, "raman_active": false, "kinetic_energy": "Li 61%, O 29%"}, {"frequency_cm-1": 385, "symmetry": "A1", "relative_intensity": null, "raman_active": true, "kinetic_energy": "Li 69%, O 31%"}, {"frequency_cm-1": 393, "symmetry": "T2", "relative_intensity": 19, "raman_active": true, "kinetic_energy": "Li 64%, O 28%"}, {"frequency_cm-1": 398, "symmetry": "T2", "relative_intensity": 5, "raman_active": true, "kinetic_energy": "Li 66%, O 21%"}, {"frequency_cm-1": 406, "symmetry": "E", "relative_intensity": null, "raman_active": true, "kinetic_energy": "Li 74%, O 25%"}, {"frequency_cm-1": 407, "symmetry": "T1", "relative_intensity": null, "raman_active": false, "kinetic_energy": "Li 56%, O 29%"}, {"frequency_cm-1": 456, "symmetry": "A2", "relative_intensity": null, "raman_active": false, "kinetic_energy": "O 54%, Li 35%"}, {"frequency_cm-1": 456, "symmetry": "T1", "relative_intensity": null, "raman_active": false, "kinetic_energy": "Li 49%, O 46%"}, {"frequency_cm-1": 475, "symmetry": "T2", "relative_intensity": 0, "raman_active": true, "kinetic_energy": "O 66%"}, {"frequency_cm-1": 504, "symmetry": "E", "relative_intensity": null, "raman_active": true, "kinetic_energy": "O 75%, P 15%"}, {"frequency_cm-1": 519, "symmetry": "T2", "relative_intensity": 0, "raman_active": true, "kinetic_energy": "O 55%, Be 23%"}, {"frequency_cm-1": 544, "symmetry": "A1", "relative_intensity": null, "raman_active": true, "kinetic_energy": "O 96%"}, {"frequency_cm-1": 544, "symmetry": "E", "relative_intensity": null, "raman_active": true, "kinetic_energy": "O 82%"}, {"frequency_cm-1": 548, "symmetry": "T1", "relative_intensity": null, "raman_active": false, "kinetic_energy": "O 47%, Be 25%, Li 16%"}, {"frequency_cm-1": 551, "symmetry": "T2", "relative_intensity": 54, "raman_active": true, "kinetic_energy": "O 57%, Be 25%, P 15%"}, {"frequency_cm-1": 578, "symmetry": "T2", "relative_intensity": 1, "raman_active": true, "kinetic_energy": "O 66%, P 19%"}, {"frequency_cm-1": 607, "symmetry": "A2", "relative_intensity": null, "raman_active": false, "kinetic_energy": "O 92%"}, {"frequency_cm-1": 617, "symmetry": "E", "relative_intensity": null, "raman_active": true, "kinetic_energy": "O 87%"}, {"frequency_cm-1": 649, "symmetry": "T1", "relative_intensity": null, "raman_active": false, "kinetic_energy": "O 67%, P 21%"}, {"frequency_cm-1": 741, "symmetry": "T2", "relative_intensity": 65, "raman_active": true, "kinetic_energy": "Be 78%, O 18%", "motion": "stretches Be–O"}, {"frequency_cm-1": 745, "symmetry": "E", "relative_intensity": null, "raman_active": true, "kinetic_energy": "Be 68%, O 25%", "motion": "stretches Be–O"}, {"frequency_cm-1": 763, "symmetry": "T1", "relative_intensity": null, "raman_active": false, "kinetic_energy": "Be 59%, O 36%", "motion": "stretches Be–O"}, {"frequency_cm-1": 769, "symmetry": "A2", "relative_intensity": null, "raman_active": false, "kinetic_energy": "Be 72%, O 25%", "motion": "stretches Be–O"}, {"frequency_cm-1": 785, "symmetry": "T2", "relative_intensity": 1, "raman_active": true, "kinetic_energy": "Be 59%, O 33%", "motion": "stretches Be–O"}, {"frequency_cm-1": 806, "symmetry": "T1", "relative_intensity": null, "raman_active": false, "kinetic_energy": "Be 57%, O 37%", "motion": "stretches Be–O"}, {"frequency_cm-1": 806, "symmetry": "T2", "relative_intensity": 10, "raman_active": true, "kinetic_energy": "Be 58%, O 35%", "motion": "stretches Be–O"}, {"frequency_cm-1": 1008, "symmetry": "A1", "relative_intensity": null, "raman_active": true, "kinetic_energy": "O 100%", "motion": "stretches P–O"}, {"frequency_cm-1": 1033, "symmetry": "T1", "relative_intensity": null, "raman_active": false, "kinetic_energy": "O 81%", "motion": "stretches P–O and Be–O"}, {"frequency_cm-1": 1034, "symmetry": "T2", "relative_intensity": 100, "raman_active": true, "kinetic_energy": "O 61%, P 39%", "motion": "stretches P–O"}, {"frequency_cm-1": 1038, "symmetry": "E", "relative_intensity": null, "raman_active": true, "kinetic_energy": "O 85%", "motion": "stretches P–O and Be–O"}, {"frequency_cm-1": 1051, "symmetry": "A2", "relative_intensity": null, "raman_active": false, "kinetic_energy": "O 53%, P 45%", "motion": "stretches P–O"}, {"frequency_cm-1": 1051, "symmetry": "T2", "relative_intensity": 31, "raman_active": true, "kinetic_energy": "O 57%, P 42%", "motion": "stretches P–O"}, {"frequency_cm-1": 1071, "symmetry": "T2", "relative_intensity": 11, "raman_active": true, "kinetic_energy": "O 58%, P 42%", "motion": "stretches P–O"}, {"frequency_cm-1": 1074, "symmetry": "T1", "relative_intensity": null, "raman_active": false, "kinetic_energy": "O 61%, P 35%", "motion": "stretches P–O"}, {"frequency_cm-1": 1134, "symmetry": "E", "relative_intensity": null, "raman_active": true, "kinetic_energy": "O 61%, P 38%", "motion": "stretches P–O"}, {"frequency_cm-1": 1160, "symmetry": "T1", "relative_intensity": null, "raman_active": false, "kinetic_energy": "O 60%, P 39%", "motion": "stretches P–O"}]}, "structure": {"cell": {"a": 8.07}, "sites": [["Li", "8e", 0.1828, 0.1828, 0.1828], ["Be", "6c", 0.25, 0.5, 0], ["P", "6d", 0.25, 0, 0.5], ["O", "24i", 0.0814, 0.3639, 0.6444], ["Br", "2a", 0, 0, 0]], "relaxed_in": "r²SCAN", "starting_structure": "a calculated one from the Materials Project"}, "ground_state": {"method": "r²SCAN", "program": "dft", "energy_above_hull_meV_per_atom": 0, "magnetic_order": "none"}, "notes_on_the_results": {"notes": ["The Born charges, as means over directions and each element's atoms, are 1.06 for Li, 1.98 for Be, 3.43 for P, −1.63 for O and −0.92 for Br. A line's dipole needn't follow from the mean Born charges, since their principal values run from −2.45 to −1.08 for O. A flat surface's strongest phonon polariton, at which the permittivity is −1, lies at 1118 cm⁻¹."]}, "run_times": {"this_property": ["r²SCAN DFPT Γ-point phonons, permittivity and Born charges with their ground state (46 atoms, 3×3×3 k-mesh, further k-points of its own for the field's response): 62 s on 16 vCPUs (AMD EPYC)."]}}